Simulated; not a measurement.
{"formula": "NaTmS2", "space_group": "R-3m", "property": "Seebeck coefficient against doping and temperature", "of": {"carriers": "holes"}, "method": {"name": "Boltzmann equation at a constant relaxation time, on HSE06's bands without spin–orbit coupling, as our own script fitted them to its levels and r²SCAN's", "program": "Our DFT code and BoltzTraP2 26.3.1", "known_error": "In our only tests with gaps over 1 eV in r²SCAN, on three oxides and TiCoSb, whose gaps reach 2.2 eV, it fell short of all 14 measured coefficients, typically by a third. Those tests were with spin–orbit coupling."}, "notes": ["BoltzTraP2 interpolated the bands from 314 k-points that symmetry leaves distinct, and misses further points near the edges by about 2 meV.", "Each mass is that of one parabolic band with as many holes and the same conductivity or Seebeck coefficient.", "The values without an axis are for grains of all orientations side by side.", "While one sign of carrier conducts, the coefficient depends on how the relaxation time changes with energy, and not on its length. The second set of values has scattering in proportion to the density of states, which in doped crystals missed measurements by more, nearly always falling short, and sometimes had the wrong sign.", "Doping only moves the Fermi level in the static crystal's bands, which is crude at 10²¹ per cm³. Phonon drag and polarons are left out, and whether the crystal can be so doped or so heated isn't calculated.", "The remaining notes are on the crystal's structure and ground state.", "Tm is calculated as trivalent, with its 4f electrons held in the core, so their moment and levels are left out. Its PAW file is pslibrary's, regenerated with an added f projector that was set by agreement with VASP.", "Tm's empty 4f level may really lie below the conduction band, and narrow the gap.", "The gap in r²SCAN is usually too narrow, unless a real 4f level lies inside it."], "caution": "Some of these results are doubtful; see the notes after them.", "values": {"net_doping_per_cm3": [1e+18, 1e+19, 1e+20, 1e+21], "seebeck_coefficient_microvolt_per_K": {"300 K": [568, 371, 188, 78], "600 K": [685, 487, 295, 134], "900 K": [748, 550, 354, 174]}, "seebeck_coefficient_with_scattering_by_density_of_states_microvolt_per_K": {"300 K": [499, 303, 120, 40], "600 K": [602, 404, 214, 83], "900 K": [672, 474, 280, 120]}, "seebeck_coefficient_by_axis_microvolt_per_K": {"a": {"300 K": [566, 369, 185, 70], "600 K": [677, 479, 286, 128], "900 K": [741, 543, 348, 170]}, "c": {"300 K": [591, 396, 229, 122], "600 K": [748, 551, 357, 166], "900 K": [789, 590, 392, 192]}}, "conductivity_over_relaxation_time_1e18_per_ohm_m_s": {"300 K": [0.033, 0.33, 3.2, 24], "600 K": [0.027, 0.27, 2.7, 23], "900 K": [0.024, 0.24, 2.4, 22]}, "conductivity_over_relaxation_time_by_axis_1e18_per_ohm_m_s": {"a": {"300 K": [0.046, 0.46, 4.4, 30], "600 K": [0.036, 0.36, 3.5, 29], "900 K": [0.031, 0.31, 3.0, 27]}, "c": {"300 K": [0.0073, 0.073, 0.71, 11], "600 K": [0.0092, 0.093, 0.95, 12], "900 K": [0.01, 0.11, 1.1, 11]}}, "fermi_level_below_the_valence_band_top_eV": {"300 K": [-0.1, -0.04, 0.03, 0.15], "600 K": [-0.28, -0.16, -0.03, 0.13], "900 K": [-0.47, -0.29, -0.11, 0.1]}, "conductivity_mass_in_electron_masses": {"300 K": [0.85, 0.85, 0.89, 1.2], "600 K": [1.0, 1.0, 1.1, 1.2], "900 K": [1.2, 1.2, 1.2, 1.3]}, "seebeck_mass_in_electron_masses": {"300 K": [1.8, 1.8, 1.9, 2.7], "600 K": [2.2, 2.2, 2.3, 2.6], "900 K": [2.4, 2.4, 2.4, 2.5]}, "highest_power_factor_over_relaxation_time_1e10_W_per_m_K2_s": {"300 K": 15, "600 K": 41, "900 K": 66}, "doping_at_that_power_factor_per_cm3": {"300 K": 9e+20, "600 K": 1e+21, "900 K": 1e+21}, "seebeck_coefficient_at_that_power_factor_microvolt_per_K": {"300 K": 81, "600 K": 134, "900 K": 174}, "with_a_coefficient_of_at_least_100_microvolt_per_K": {"highest_power_factor_over_relaxation_time_1e10_W_per_m_K2_s": {"300 K": 14}, "doping_at_that_power_factor_per_cm3": {"300 K": 5e+20}, "seebeck_coefficient_at_that_power_factor_microvolt_per_K": {"300 K": 101}}, "gap_of_these_bands_eV": 3.28}, "structure": {"cell": {"a": 3.912, "c": 19.817}, "sites": [["Na", "3a", 0, 0, 0], ["Tm", "3b", 0, 0, 0.5], ["S", "6c", 0, 0, 0.2418]], "relaxed_in": "r²SCAN", "starting_structure": "a measured one from the Crystallography Open Database"}, "ground_state": {"method": "r²SCAN", "program": "our DFT code", "energy_above_hull_meV_per_atom": 0, "magnetic_order_without_4f_moments": "none"}, "notes_on_the_results": {"notes": ["The bands are r²SCAN's, corrected by a fit to HSE06's own levels at 58 k-points. Near the edges the fit misses a point that is left out of it by about 1 meV, on average.", "The bands have a gap of 3.28 eV, against a gap of 2.74 eV in r²SCAN. The 4f electrons of Tm are held in the core. That leaves out their moments, which would scatter the carriers, and their levels, which may lie in the gap and trap them.", "Within 0.3 eV of their top, the valence bands have maxima at Γ (one valley, shared by 2 bands) and at a point near k = (0.05, 0, 0.02) (one valley, 0.18 eV lower). Here k is in the reciprocal axes of the conventional cell. Valleys with a barrier of under 15 meV between them count as one.", "These bands leave out spin–orbit coupling, which our DFT code can't give with the PAW files that we made to hold 4f in the core. It would change the coefficient wherever it splits or moves a band's edge, and may well split the holes', which several bands share. In VASP's r²SCAN, the bands have a gap of 2.68 eV with it, and a gap of 2.75 eV without.", "The highest power factor is sought among the dopings of 10¹⁷ to 10²¹ per cm³ that give the coefficient the carriers' own sign, and leave the Fermi level within 0.5 eV of the gap. At 600 and 900 K it is still rising at one of those limits. At 300 K its coefficient is under 100 μV/K in size, so the carriers' own conduction of heat would leave a poor thermoelectric.", "The remaining notes are on the crystal's structure and ground state.", "Learned potentials relaxed some other structures of this formula and put them higher, and DFT didn't calculate them, so one may still be lower."]}, "run_times": {"this_property": ["Our DFT code, r²SCAN single point with band energies, 5 runs (4 atoms, 108 k-points): from 6 s (bands at 58 k-points) to 14 s (bands at 101 k-points) on 4 vCPUs, summing to 45 s.", "Gaussian-process model of a hybrid's correction to the bands, 3 runs: 1 to 2 s each on 4 vCPUs (Intel Xeon), summing to 4 s.", "Our DFT code, HSE06 single point with band energies, 2 runs (4 atoms, 64 k-points, light settings): 50 s (bands at 20 k-points) and 84 s (bands at 28 k-points) on 16 vCPUs (AMD EPYC).", "BoltzTraP2, band interpolation and Boltzmann transport (4 atoms, 4 bands, 314 irreducible k-points): 7 s on 4 vCPUs (Intel Xeon).", "BoltzTraP2, band interpolation and search for valleys (4 atoms, 4 bands, 314 irreducible k-points): 5 s on 4 vCPUs (Intel Xeon).", "Together these used 40 vCPU-minutes."]}}